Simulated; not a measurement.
{"series": "The size of vanadium on a site of Al in metals", "what_changes": "the host", "about": "These values are gathered from the members' own records, and the series may have further members that aren't given here. A pair of members is compared in the methods that have both. The methods disagree on it if two put it in opposite orders, each by more than any stated margin, and it's otherwise too close to tell if one is within that margin. Signs are counted likewise. A percentage is null where the mean size is within the margin. Agreement between methods doesn't show that they're right.", "quantities": [{"quantity": "the relaxation volume, in Å³", "methods_and_checks": ["Plane-wave PAW DFT, from supercells' stresses, with each method on its own lattice. On about 4×4×4 k-points the main method (PBEsol, or RPBE in Fe, Co and Ni) missed 63 measured volumes of solutes and vacancies in elemental metals by just over 25% of their mean size on average, with every clear sign right, which narrowly fails a mark that was set beforehand. It was worst in iron and for both vacancies that were checked, whose contractions came out about twice the measured ones. No compound was checked. The series' departures from straight lines depend on the k-mesh, and are unsure."], "members": [{"member": "B2 NiAl", "PBEsol": 0.6, "r²SCAN": 1.0, "RPBE": 0.9}, {"member": "B2 RuAl", "PBEsol": -0.4, "r²SCAN": -0.1, "RPBE": -0.3}, {"member": "θ-phase CuAl2", "PBEsol": -4.0, "r²SCAN": -1.3, "RPBE": -2.6}], "agreement": {"margin": 0.7, "all methods": {"on_each_member's_sign": {"agree": 1, "disagree": 0, "too_close_to_tell": 2}, "on_each_pair's_order": {"agree": 3, "disagree": 0}}, "r²SCAN against PBEsol": {"on_each_member's_sign": {"agree": 1, "disagree": 0, "too_close_to_tell": 2}, "on_each_pair's_order": {"agree": 3, "disagree": 0}, "mean_difference": 1.13, "mean_absolute_difference_as_percent_of_the_mean_size": 68.0, "mean_absolute_difference_in_changes_between_members_as_percent_of_their_mean_size": 52.2}, "RPBE against PBEsol": {"on_each_member's_sign": {"agree": 1, "disagree": 0, "too_close_to_tell": 2}, "on_each_pair's_order": {"agree": 3, "disagree": 0}, "mean_difference": 0.6, "mean_absolute_difference_as_percent_of_the_mean_size": 36.0, "mean_absolute_difference_in_changes_between_members_as_percent_of_their_mean_size": 28.3}}}]}